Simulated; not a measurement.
{"property": "binding of a point defect to a dislocation", "host": "InP", "host_structure": "zinc-blende", "dislocation": "Lomer edge dislocation", "burgers_vector": "1/2⟨110⟩, 4.18 Å long", "line": "⟨110⟩", "glide_plane": "{001}", "core": "In core", "form": "5/7 ring (rings as seen along the line)", "defect": "Ga in place of P", "series": ["Substitutes for P, and its vacancy, at the Lomer edge dislocation (In core) in InP, by defect", "Ga in place of P at the dislocations of InP, by dislocation"], "definition": "The defect's energy in the perfect crystal less that at its best place found at the core, each over the same cell without it, so that a positive value means attraction. The defect is defined by the atoms added and removed, and may take any shape. The main value has the Fermi level at the middle of each method's own gap, and on each side the charge that HSE06 makes stable there, among those found. The cores' own bands keep their filling.", "cell": "A periodic cell of 560 atoms, 16.7 Å long along the line, has two straight dislocations of opposite sign. Each lies 21 Å from the nearest other, and the cell was strained to cancel its mean stress, except along the line. The two cores are chemically unlike, and can carry opposite charges, which shifts each one's electrostatic potential. One dislocation takes the defect.", "method": "Plane-wave PAW DFT in our DFT code, at 0 K, with no vibrations or spin–orbit coupling. Every run has a cutoff of 330 eV (the middle of its fade, and below the program's default for many elements) and Gaussian smearing of 0.01 eV. r²SCAN relaxed the structures, at its own lattice. The values in HSE06 and a dielectric-dependent r²SCAN hybrid (10.3% exact exchange, which is 1/ε∞ in r²SCAN) are single points on those. Each supercell's energy follows our DFT code's search for lower electronic states, magnetic ones included. The reference is a perfect supercell of 576 atoms with the same length along the line. Forces are under 0.02 eV/Å, at the k-point (¼, ¼, ¼). Charged cells have Kumagai and Oba's correction, with r²SCAN's static permittivity (a mean of 12.7), and the two cells are aligned by the potential at the atoms farthest from the cores. A charge counts only where our own test finds its carriers bound to the defect, and not spread through the cell or along a core. A carrier that only a hybrid's own relaxation would trap is missed.", "search": "At the core the learned potential PET-MAD made 55 relaxations, from unlike sites and from random leaps. At each charge of the main search another learned potential relaxed 35 starts. DFT relaxed 30 structures: the lowest of those and some sites picked for their strain or bonding, and at other charges its own lowest and some with a bond opened. The perfect crystal was searched likewise, with 11 in DFT.", "known_errors": "This kind of calculation missed its small check against measurements. In Si, r²SCAN binds neutral O 44% and neutral B 90% more strongly than measured, and neutral Au 53% more weakly, though measurements average over sites. A weaker check of sites, mostly against images of nitride alloys, passed with 9 of 10: in eight cases in GaN, AlN and diamond (four from one experiment) r²SCAN puts the solute on the observed side of the core, as its size alone would, and in GaN it picks the dislocation that gathers more Al, but not the one that gathers more Mg. Binding energies in other hosts, and the charge levels, are unchecked. In 15 repeats, a cell with 1.8 times the atoms changed r²SCAN's binding by 0.025 eV (3%) on average, and by up to 0.08 eV (20%) for a charged dopant in GaAs. In 5, a longer line changed it by 0.016 eV (1%) on average. In 29 random cases, two searches from different seeds, one twice as wide and neither with exchanges of atoms, gave main values within 0.05 eV in 25. For a vacancy and an interstitial in SiC they differed by 0.6 and 0.7 eV (19 and 66%). In 6 cases the energy at some charge differed by over 0.1 eV, so the other charges and the levels are less sure. On 67 bindings in 14 semiconductors, r²SCAN in VASP differed by 0.024 eV (2%) on average, and at most by 0.18 eV (43%), for Cu in InP. That leaves out five in which VASP ended in another spin state, and those in which it gave no value. In 58 tests of r²SCAN, PBEsol and RPBE on small cells, these settings gave forces within 0.5% of those at 600 eV with the default cores.", "doubts": ["A charged defect's binding here includes the electrostatic potential of a charged line, which depends on the distance to the other core, and in a real crystal on its screening.", "Some of these results are doubtful; see the notes after them."], "charge": {"at_the_core": 1, "in_the_perfect_crystal": 0}, "binding_energy_eV": {"r²SCAN": 1.07, "HSE06": 1.34, "dielectric-dependent r²SCAN hybrid": 1.18}, "by_charge": {"+3": {"r²SCAN at the core": "1 P + 5 In at 2.50–3.05 Å, 1.0 μB, but not stable while the clean core is neutral, so the core itself may hold these carriers", "r²SCAN in the perfect crystal": "not calculated"}, "+2": {"r²SCAN at the core": "1 P + 5 In at 2.53–3.10 Å, 0.0 μB, but not stable while the clean core is neutral, so the core itself may hold these carriers", "r²SCAN in the perfect crystal": "4 In at 2.59–2.95 Å, 0.0 μB, and metastable, as freeing carriers to a band gains 0.26 eV"}, "+1": {"r²SCAN at the core": "4 In at 2.70–2.77 Å, 1.0 μB", "r²SCAN in the perfect crystal": "4 In at 2.71 Å, 3.0 μB", "binding_eV": {"r²SCAN": 1.32, "HSE06": 1.51}}, "0": {"r²SCAN at the core": "4 In at 2.62–2.68 Å, 0.0 μB", "r²SCAN in the perfect crystal": "4 In at 2.62–2.65 Å, 2.0 μB", "binding_eV": {"r²SCAN": 1.08, "HSE06": 1.27}}, "−1": {"r²SCAN at the core": "4 In at 2.71–2.76 Å, 1.0 μB", "r²SCAN in the perfect crystal": "4 In at 2.56–2.58 Å, 1.0 μB", "binding_eV": {"r²SCAN": 1.14, "HSE06": 1.23}}, "−2": {"r²SCAN at the core": "4 In at 2.63–2.69 Å, 0.0 μB, but not stable while the clean core is neutral, so the core itself may hold these carriers", "r²SCAN in the perfect crystal": "4 In at 2.51–2.52 Å, 0.0 μB"}}, "charge_levels": {"about": "Transitions between the charges that count, in eV above the perfect crystal's valence edge, so with no shallow, hydrogen-like ones. HSE06 has only the charges that r²SCAN makes stable, or nearly so, in or near its gap, at the core or in the crystal. The core's are given only within the window in which the clean core stays neutral, as judged by the clean array's bands and by opening a bond to trap two carriers.", "r²SCAN": {"crystal's_gap": 1.03, "in_the_perfect_crystal": {"+1/0": 0.26, "0/−1": 0.54, "−1/−2": 0.87}, "window": [0.37, 0.61], "at_the_core": {"+1/−1": 0.49}, "binding_eV_with_the_Fermi_level_at_the_window's_ends": [1.22, 1.14]}, "HSE06": {"crystal's_gap": 1.36, "in_the_perfect_crystal": {"+1/0": 0.52, "0/−1": 0.77, "−1/−2": 1.09}, "window": [0.59, 0.91], "at_the_core": {"+1/0": 0.75, "0/−1": 0.82}, "binding_eV_with_the_Fermi_level_at_the_window's_ends": [1.43, 1.23]}}, "by_place": {"about": "r²SCAN's binding at each unlike place that it relaxed, with the charge 0 there and in the perfect crystal. It leaves out 2 where the defect didn't hold that charge or the other dislocation changed, which may be lower. ", "columns": ["x from the core's middle (Å)", "y", "the clean site's volume (% over the crystal's)", "nearest atoms", "binding (eV)"], "rows": [[0.0, 2.3, 22.1, "4 In at 2.62–2.68 Å, with 0 μB, for 2 in the crystal", 1.08], [0.0, 2.0, 22.1, "3 In at 2.72–2.73 Å, with 0 μB, for 2 in the crystal", 1.05], [0.0, 2.0, 22.1, "4 In at 2.73–2.95 Å, with 0 μB, for 2 in the crystal", 1.04], [0.7, 2.7, 22.1, "3 In at 2.61–2.64 Å, with 0 μB, for 2 in the crystal", 1.01], [-3.3, -0.2, 1.1, "4 In at 2.59–2.76 Å, with 0 μB, for 2 in the crystal"], [-10.2, -8.8, -0.3, "4 In at 2.54–2.73 Å, with 0 μB, for 2 in the crystal", 0.15, "between the dislocations"], [0.0, -6.3, -5.9, "4 In at 2.54–2.59 Å, with 0 μB, for 2 in the crystal", -0.08]]}, "structures_in_r²SCAN": {"about": "Of the main states. Atoms are given in Å from the guest, with z along the line, and at the core y normal to {001}. The crystal's nearest neighbours are 2.56 Å apart. A Löwdin charge depends on its basis, and suits only a comparison of the two places.", "clean_core": {"period_ang": 4.18, "in_8.35_ang_of_line": {"rings_of_3_4_5_or_7_atoms": {"5": 4, "7": 4}, "atoms_without_their_four_usual_neighbours": {"In bonded to 1 In and 3 P": 4}}, "shortest_and_longest_bonds_ang": {"In–P": [2.47, 2.79], "In–In": [2.74, 2.74]}, "least_and_greatest_bond_angle_deg": [99, 133]}, "at_the_core": {"ang_from_the_core's_middle": 2.2, "side": "away from the extra half-plane (stretched)", "clean_site's_Voronoi_volume_percent_over_the_crystal's": 22.1, "clean_site's_neighbours": {"In": 4}, "electron's_potential_energy_at_the_clean_site_over_the_far_atoms'_eV": -0.22, "nearest_atoms": "4 In at 2.70–2.77 Å", "ang_off_its_site": 0.17, "host_atoms_that_moved_over_0.3_bonds": 0, "Lowdin_charge_e": -0.34, "moment_added_to_the_cell_muB": 1.0, "guest's_Hirshfeld_moment_muB": 0.23, "charge_correction_eV": 0.05, "atoms": ["Ga 0.00 0.00 0.00", "In -2.49 -1.05 -0.04", "In 2.49 -1.05 -0.04", "In 0.00 1.88 2.00", "In 0.00 1.88 -2.03", "P 0.00 0.18 -4.13", "P 0.00 0.19 4.13", "P 3.19 -2.41 2.09", "P -3.19 -2.41 2.09", "P -3.18 -2.45 -2.10", "P 3.18 -2.45 -2.10", "P 2.14 3.45 -2.09", "P -2.14 3.45 -2.09", "P 2.13 3.46 2.10", "P -2.13 3.46 2.10"]}, "in_the_perfect_crystal": {"nearest_atoms": "4 In at 2.62–2.65 Å", "ang_off_its_site": 0.02, "host_atoms_that_moved_over_0.3_bonds": 0, "Lowdin_charge_e": -0.33, "moment_added_to_the_cell_muB": 2.0, "guest's_Hirshfeld_moment_muB": 0.5, "relaxation_volume_from_the_cell's_pressure_ang3": 8.8, "atoms": ["Ga 0.00 0.00 0.00", "In 2.44 0.95 0.11", "In -0.09 -2.62 -0.11", "In -1.29 0.79 -2.17", "In -1.17 0.95 2.18", "P 3.58 0.03 -2.03", "P 1.17 -3.38 2.04", "P -1.22 3.37 -2.08", "P -3.59 0.02 2.08", "P -0.01 -0.01 -4.23", "P 0.01 0.01 4.23", "P 1.20 -3.45 -2.14", "P 3.66 0.02 2.14", "P 2.44 3.49 0.02", "P -2.48 -3.46 -0.02", "P -1.22 3.49 2.12", "P -3.70 -0.02 -2.12"]}}, "notes_on_the_results": {"doubts": ["Atoms over two bonds from the defect moved by up to 0.7 Å, so the core has shifted or been rebuilt, and the value holds for one defect in each 17 Å of line.", "So whatever happens over about 5 Å from a core may owe more to the cell than to a lone dislocation."]}, "run_times": ["r²SCAN relaxation of the host alone in the dipole's cell, with a search for lower electronic states, in our DFT code (560 atoms): 52 s on one H200.", "a search of a defect's sites and shapes, with the learned potential PET-MAD, 2 runs (560 to 576 atoms): 171 to 275 s each on 16 vCPUs (AMD EPYC).", "r²SCAN relaxation of the defect in the dipole's cell, with a search for lower electronic states, in our DFT code, 30 runs (560 atoms): 53 to 187 s each on one H100.", "relaxations with a learned potential, and not DFT, 11 runs (560 to 576 atoms): 3 to 13 s each on one shared H100.", "r²SCAN relaxation of the host after the guest has left, in the dipole's cell, with a search for lower electronic states, in our DFT code, 6 runs (560 atoms): 50 to 73 s each on one H100.", "HSE06 single point of the defect in the dipole's cell, with a search for lower electronic states, in our DFT code, 6 runs (560 atoms): 115 to 129 s each on one H100.", "HSE06 single point of the host alone in the dipole's cell, with a search for lower electronic states, in our DFT code (560 atoms): 99 s on one H200.", "r²SCAN relaxation of carriers that the clean core traps, in the dipole's cell, with a search for lower electronic states, in our DFT code (560 atoms): 52 s on one H200.", "HSE06 single point of carriers that the clean core traps, in the dipole's cell, with a search for lower electronic states, in our DFT code (560 atoms): 107 s on one H100.", "r²SCAN relaxation of carriers that the clean core traps, in the dipole's cell, with a search for lower electronic states, in our DFT code (560 atoms): 63 s on one H100.", "dielectric-dependent r²SCAN hybrid single point of the defect in the dipole's cell, with a search for lower electronic states, in our DFT code (560 atoms): 160 s on one H100.", "dielectric-dependent r²SCAN hybrid single point of the host alone in the dipole's cell, with a search for lower electronic states, in our DFT code (560 atoms): 132 s on one H200.", "r²SCAN relaxation of the host alone in the perfect supercell, with a search for lower electronic states, in our DFT code (576 atoms): 46 s on one H100.", "r²SCAN relaxation of the defect in the perfect supercell, with a search for lower electronic states, in our DFT code, 8 runs (576 atoms): 74 to 721 s each on one H200.", "r²SCAN relaxation of the defect in the perfect supercell, with a search for lower electronic states, in our DFT code, 3 runs (576 atoms): 51 to 650 s each on one H100.", "HSE06 single point of the defect in the perfect supercell, with a search for lower electronic states, in our DFT code, 4 runs (576 atoms): 110 to 261 s each on one H200.", "HSE06 single point of the host alone in the perfect supercell, with a search for lower electronic states, in our DFT code (576 atoms): 111 s on one H200.", "HSE06 single point of the defect in the perfect supercell, with a search for lower electronic states, in our DFT code (576 atoms): 135 s on one H100.", "dielectric-dependent r²SCAN hybrid single point of the defect in the perfect supercell, with a search for lower electronic states, in our DFT code (576 atoms): 180 s on one H200.", "dielectric-dependent r²SCAN hybrid single point of the host alone in the perfect supercell, with a search for lower electronic states, in our DFT code (576 atoms): 148 s on one H200."]}